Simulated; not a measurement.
{"formula": "Sc3GeC", "space_group": "Cmcm", "property": "a calculation that gave no result", "of": {"calculation": "magnetocrystalline anisotropy", "settings": {"functional": "r2SCAN", "self-consistent": false}}, "method": {"name": "magnetocrystalline anisotropy, for the crystal as relaxed in r²SCAN", "program": "dft"}, "notes": ["The remaining notes are on the crystal's structure and ground state.", "r²SCAN can give a metal moments that are too large, or that the real one lacks, and can choose the wrong order."], "caution": "The crystal's structure or ground state is in some doubt; see the notes after the results.", "structure": {"cell": {"a": 3.403, "b": 11.637, "c": 8.863}, "sites": [["Sc", "4c", 0, 0.0497, 0.25], ["Sc", "8f", 0, 0.3738, 0.0465], ["Ge", "4c", 0, 0.7467, 0.25], ["C", "4a", 0, 0, 0]], "relaxed_in": "r²SCAN", "starting_structure": "a calculated one from the Alexandria database"}, "ground_state": {"method": "r²SCAN", "program": "dft", "energy_above_hull_meV_per_atom": 49, "magnetic_order": "ferromagnetic", "kind_of_order_is_decided_in_this_method": false}, "notes_on_the_results": {"notes": ["The anisotropy is not settled, since the spins' response to spin–orbit coupling could not be solved.", "The remaining notes are on the crystal's structure and ground state.", "The crystal lies 49 meV per atom above another structure of this formula, one built by analogy with a form of Sc₃SnC, in space group Pm-3m.", "The magnetic order is undecided, since the lowest states are too close to rank with confidence."]}, "run_times": {"this_calculation": ["r²SCAN single point with force-theorem magnetic anisotropy, stopped by an error (10 atoms, 324 k-points, spin-polarised): 30 s on 16 vCPUs (AMD EPYC)."]}}